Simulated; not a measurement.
{"formula": "Li2BeI4", "space_group": "I-42m", "property": "refractive index and optical absorption", "method": {"name": "r²SCAN+rVV10 by independent particles, moved to HSE06's gap, without excitons, local fields, phonons or spin–orbit coupling", "program": "dft", "known_error": "In our tests on 54 crystals with direct gaps over 1.2 eV, it missed the refractive index measured below the gap by 3% on average, while Abbe numbers were about a quarter too high, and absorption near the edge was often only half the measured."}, "notes": ["Local fields would lower the index and the absorption most for light polarised perpendicular to its layers. In our tests on four layered semiconductors, that index less the one within the layers was 0.2 to 0.6 too high, so a large birefringence may be half the real one, and a small one many times too small or of the wrong sign. If p, d or f levels of I form a band edge, spin–orbit coupling mixes them, which can brighten a weak or forbidden transition, though not one that parity forbids, and can shrink the spread between polarisations.", "The onsets rest on HSE06's gap, which is too narrow in such halides, and leave out excitons, which lower a real edge and so take back part of that error. In our tests on five, that gap lay from 1.5 eV under the measured edge of absorption to 0.3 above it.", "The remaining notes are on the crystal's structure and ground state.", "The gap of a halide in r²SCAN+rVV10 is typically 25 to 35% too narrow, by our tests.", "With spin–orbit coupling a gap in r²SCAN+rVV10 is usually too narrow, so it needn't be nearer the real one than the gap without."], "caution": "Some of these results are doubtful; see the notes after them.", "structure": {"cell": {"a": 6.641, "c": 10.681}, "sites": [["Li", "4c", 0, 0.5, 0], ["Be", "2a", 0, 0, 0], ["I", "8i", 0.2137, 0.2137, 0.13]], "relaxed_in": "r²SCAN+rVV10", "starting_structure": "a calculated one from the Alexandria database"}, "values": {"refractive_index_at_long_wavelengths": 1.87, "electronic_permittivity": 3.51, "refractive_index_at_589_nm": 1.92, "refractive_index_at_589_nm_by_polarisation": {"across c": 1.92, "along c": 1.91}, "birefringence_at_long_wavelengths": 0.015, "birefringence_at_589_nm": 0.015, "abbe_number": 28, "onset_of_direct_absorption_at_1_per_μm_eV": 5.67, "onset_above_band_gap_eV": 0.37, "onset_of_direct_absorption_at_10_per_μm_eV": 6.07, "direct_absorption_at_589_nm_per_μm": 0, "efficiency_of_an_ideal_solar_cell_0.5_μm_thick_by_direct_absorption_percent": 0.0}, "ground_state": {"method": "r²SCAN+rVV10", "program": "dft", "energy_above_hull_meV_per_atom": 25, "magnetic_order": "none"}, "notes_on_the_results": {"notes": ["Every transition is moved up by 0.55 eV, which makes the least direct gap 5.30 eV, as in HSE06. That is also its band gap.", "The transition across r²SCAN+rVV10's least direct gap, at Γ, is forbidden or nearly so: its Kane energy 2|p|²/m is under 0.01 eV. The first transition at that point whose mean Kane energy is 1 eV or more lies 0.31 eV higher.", "Direct absorption that is under 1 per μm, but can still matter in a thick piece, begins at the least direct gap of 5.30 eV.", "Some polarisation reaches 1 per μm at 5.61 eV, and at 5.79 eV all of them do, a spread of 0.19 eV. By axis, it is first reached at 5.79 eV across c and 5.61 eV along c.", "Up to 12 eV, the mean ε₂, smoothed by 0.1 eV, has peaks of 8.6 at 7.2 eV and 8.7 at 8.3 eV.", "Spin–orbit coupling, which is left out, narrows the least direct gap by 0.33 eV, and may move the onsets by as much."]}, "run_times": {"this_property": ["HSE06 single point with band energies (7 atoms, 3×3×3 k-mesh, bands at 6 k-points): 17 s on 16 vCPUs (Intel Xeon).", "r²SCAN+rVV10 single point with independent-particle optics (7 atoms, 75 k-points, 79 bands, k·p interpolation between the k-points): 56 s on 4 vCPUs (Intel Xeon).", "r²SCAN+rVV10 single point with independent-particle optics (7 atoms, 75 k-points, 1 k-point for the optics, 23 empty bands): 30 s on 4 vCPUs (Intel Xeon).", "Together these used 10 vCPU-minutes."]}}